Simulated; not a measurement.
{"property": "capture of carriers at a defect's level", "host": "rutile GeO₂", "formula": "GeO2", "space_group": "P4_2/mnm", "defect": "Y on a site of Ge", "symbol": "Y_Ge", "level": "(0/-1)", "series": ["Capture at the levels of Y_Ge in rutile GeO₂", "Capture at the (0/-1) level of Y_Ge in rutile GeO₂, alone and with a neighbouring defect", "Capture at the (0/-1) level of defects on a site of Ge in rutile GeO₂", "Capture at the (0/-1) level of Y on a cation's site, in several hosts"], "method": "Every value is calculated by DFT, and not measured, in our plane-wave PAW DFT code. Each is under its method's name: the screened hybrid HSE06; DD-r²SCAN, which is r²SCAN with a share of 1/ε∞ = 0.249 of unscreened exact exchange; the middle-range hybrid HISS; or plain r²SCAN, whose gap is too narrow. The cell has 144 sites, on r²SCAN's lattice, with one mean-value k-point and smooth cutoffs centred on 510 eV (HSE06 and HISS) and 540 eV (DD-r²SCAN and r²SCAN). Each charge's start came from a search of many sites, shapes and spins in r²SCAN and HSE06. HSE06 relaxed those starts. To find two states that a downhill path joins, one charge's structure is then given the other charge and relaxed. Each method relaxed both states at those spins, and followed each along the line through the minima, with closed shells kept unpolarised. Lower electronic states were searched for at both minima's structures, and not at the other points. The points take a looser SCF tolerance than the default, which moved a test's energy by under 0.2 meV. Where the carrier leaves its orbital on the defect, the difference of the two curves is extended as a straight line. Levels have Kumagai and Oba's correction (Phys. Rev. B 89, 195205), and count from that method's own band edges. The ions beyond the cell are added, as a second vibration that a point charge displaces, to the relaxation energies, Huang–Rhys factors, light, barriers and cross-sections. Cross-sections follow Alkauskas, Yan and Van de Walle (Phys. Rev. B 90, 075202), on each method's anharmonic curves. All take HSE06's electron–phonon coupling with the bands within 26 meV of the edge, uncorrected for the cell's charge, and a point charge's Sommerfeld factor at HSE06's harmonic mean mass. That analysis is by our own code. There is no spin–orbit coupling, dispersion term, vibrational entropy or narrowing of the gap by vibrations.", "lab_check": {"result": "This kind missed most of the marks that were set before it was compared with measurements. Only its levels passed. The figures are HSE06's, mostly for Si, Ge and GaN, and no gate oxide or silicon nitride was checked.", "levels": "Passed in HSE06 and DD-r²SCAN, and missed in the other two. 55 of 57 were found, and missed by 0.13 eV on average (10% of the gap), and by up to 0.67. DD-r²SCAN's missed by 0.13, HISS's by 0.18 and r²SCAN's by 0.28. Differences within a host missed by 0.14 eV, which is 90% of their mean size, though those over 0.2 eV had the right sign in 93% of pairs. The only three in oxides (Ga₂O₃ and ZnO) were all about 0.4 eV too shallow (34 to 71% of their depth). HSE06's gaps of GaN and AlN are 8% too narrow, and the other hybrids' 5 to 16% too wide. Oxides' gaps may be further off.", "relaxation_energies": "Missed. 20 were too large by 0.17 eV on average (53% of the measured mean), as an offset and not a factor, and the other hybrids' were larger still. In GaN about 0.07 eV of that comes from how the measured ones are defined. Changes within a host were good to 28%, and those over 0.1 eV had the right sign in 96% of pairs. Ten phonon energies were 37% too low, largely as they leave out the ions beyond the cell.", "light": "Missed. All 16 energies were too low, by 0.45 eV on average (17%; DD-r²SCAN's missed by 12% and HISS's by 11%) and by up to 1.3 in ZnO, though changes over 0.2 eV within a host all had the right sign. Ten widths in GaN were within 11% on average, but their order was unreliable.", "cross_sections": "Missed badly. 30 of 44 got a value. The 16 that release under three times their relaxation energy were off by a median factor of 10, and by up to 10⁵. The other 14 were off by a median factor of about 6,000, and by up to 10¹⁰ or more, nearly all too low, as were all 7 at attractive centres.", "barriers": "Missed. The cross-sections' own had a value for only 11, which missed by 0.02 eV on average, or as much as their size. Of the 16 classical barriers on the curves, 8 were under 0.1 eV, and the rest were 0.12 to 2.3 eV. So a high barrier or a small cross-section here doesn't show that the real capture is slow."}, "known_error": "A random sample, of 69 levels of 25 defects, was repeated in HSE06 in a cell about twice as large, at one k-point. In gaps over 2 eV the levels moved by 0.3% of the gap on average, the relaxation energies by 1.5% of their mean and the barriers by 5% of theirs. In narrower gaps those were 1.3%, 7% and 27%, the last mostly in a few cases. Cross-sections typically moved under twofold, but at worst by over 10⁵ (in Ge). By the later, fuller set of those repeats, about one in nine distances between the minima, and one in seven Huang–Rhys factors, moved by 10% or more. Searching 26 crossings in all coordinates changed their barriers by about 20% of their mean, and lowered 5 by over 0.1 eV. In a small cell, VASP's HSE06 repeated 172 sums of the two relaxation energies to 0.3% of their mean in the wider gaps, and to 0.5% in the narrower. In one more it ended in another electronic state, and was 55% higher. A barrier that rests on an extended curve is rough. Searching 47 defects again, with three times the random moves, found a state that was over 0.1 eV lower at 5 of their 154 stable charges (3%), all in oxides.", "definitions": "Q is the mass-weighted distance along the straight line from the higher charge's minimum (x = 0) to the lower's (x = 1). A charge's relaxation energy is its energy at the other's structure above its own minimum. Its phonon energy is from the cell's curvature along Q about that minimum, and its Huang–Rhys factor counts the phonons in its relaxation. A barrier on the curves is the least classical energy at which the two states meet, with the carrier at its band's edge. Tunnelling or a crossing off the line can make a real activation energy far lower, and a repulsive centre's field adds to it. Marcus's is (released − λ)²/4λ, for the mean relaxation energy λ, where the two are within twofold. A capture is inverted if it releases more than the final charge's relaxation energy. Light's energies are vertical ones, between the level and that band's edge. They're given where they lie in the gap and both charges keep the carrier on the defect, and don't show that it glows. A width is at half height, for a Gaussian. It takes one vibration along the line for all those in the cell, and so is narrower than they would give wherever soft and stiff ones both take part. A cross-section is for direct capture by many phonons alone, into one final structure, and is the coefficient over √(3kT/m), with the density-of-states mass. It leaves out capture through excited or hydrogen-like states, other vibrations, Auger capture and light, so a real one can be far larger. The carrier is taken to be in its band, though many oxides trap holes by themselves. A host's atom between the sites, with an empty site beside it, has sometimes just swung aside by about 1 Å, with its bonds whole. A small v is a vacancy.", "notes_with_values_in_HSE06_unless_they_name_another_method": ["Some of these results are doubtful; see the notes after them."], "band_gap_eV": {"HSE06": 3.77, "DD-r²SCAN": 5.0, "HISS": 5.04, "r²SCAN": 2.5}, "level_above_valence_band_eV": {"HSE06": 0.34, "DD-r²SCAN": 1.0, "HISS": 0.92}, "distance_between_the_minima_u½Å": {"HSE06": 3.12, "DD-r²SCAN": 3.26, "HISS": 3.2}, "longest_move_of_an_atom_Å": {"HSE06": 0.25, "DD-r²SCAN": 0.26, "HISS": 0.24}, "part_of_each_relaxation_energy_from_ions_beyond_the_cell_eV": 0.32, "states": [{"charge": 0, "net_spin_μB": 1, "structure_in_HSE06": "One Y lies on a 6-fold site of Ge, with 8 O at 2.05 to 3.02 Å.", "relaxation_is_a_rough_one_from_an_extended_curve_in": "HSE06, DD-r²SCAN and HISS", "relaxation_energy_eV": {"HSE06": 0.96, "DD-r²SCAN": 1.34, "HISS": 1.41}, "phonon_energy_meV": {"HSE06": 26, "DD-r²SCAN": 29, "HISS": 30}, "Huang_Rhys_factor": {"HSE06": 28.0, "DD-r²SCAN": 39.0, "HISS": 39.0}}, {"charge": -1, "net_spin_μB": 0, "structure_in_HSE06": "One Y lies on a 6-fold site of Ge, with 6 O at 2.11 to 2.13 Å.", "relaxation_energy_eV": {"HSE06": 1.34, "DD-r²SCAN": 1.51, "HISS": 1.59}, "phonon_energy_meV": {"HSE06": 31, "DD-r²SCAN": 32, "HISS": 34}, "Huang_Rhys_factor": {"HSE06": 36.0, "DD-r²SCAN": 40.0, "HISS": 41.0}}], "electron_capture": {"reaction": "Y_Ge(0) + e⁻ → Y_Ge(-1)", "centre": "neutral", "energy_released_eV": {"HSE06": 3.43, "DD-r²SCAN": 4.0, "HISS": 4.12}, "Marcus's_barrier_eV": {"HSE06": 1.13, "DD-r²SCAN": 1.16, "HISS": 1.14}, "emitted_light_eV": {"HSE06": 2.09, "DD-r²SCAN": 2.49, "HISS": 2.53}, "its_width_at_0_K_eV": {"HSE06": 0.58, "DD-r²SCAN": 0.6, "HISS": 0.62}, "doubts_on_the_cross_section": "The coupling along the line is very weak, as it is where symmetry forbids it, so other vibrations, or a band just past the edge, may carry the capture.", "direct_multiphonon_cross_section_at_300_K_cm²": {"HSE06": "under 1e-24", "DD-r²SCAN": "under 1e-24", "HISS": "under 1e-24"}, "in_HSE06": {"coupling_eV_per_u½Å": 0.0, "coupling_taken_at": "Y_Ge(0)", "Sommerfeld_factor_at_300_K": 1.0}}, "hole_capture": {"reaction": "Y_Ge(-1) + h⁺ → Y_Ge(0)", "centre": "attractive", "energy_released_eV": {"HSE06": 0.34, "DD-r²SCAN": 1.0, "HISS": 0.92}, "barrier_rests_on_an_extended_curve_in": "HSE06, DD-r²SCAN and HISS", "barrier_on_the_curves_eV": {"DD-r²SCAN": 0.02, "HISS": 0.05}, "Marcus's_barrier_eV": {"HSE06": 0.14, "DD-r²SCAN": 0.03, "HISS": 0.05}, "absorbed_light_that_frees_the_carrier_eV": {"HSE06": 1.68, "DD-r²SCAN": 2.51, "HISS": 2.51}, "doubts_on_the_cross_section": "A value over 3.3e-14 cm² passes what s-wave scattering allows at 300 K, so it only shows that the capture is very fast.", "direct_multiphonon_cross_section_at_300_K_cm²": {"HSE06": 5.3e-14, "DD-r²SCAN": 1.2e-12, "HISS": 4.8e-13}, "its_range_among_the_hybrids_in_decades": 1.4, "in_HSE06": {"coupling_eV_per_u½Å": 0.1, "coupling_taken_at": "Y_Ge(0)", "Sommerfeld_factor_at_300_K": 14.0, "coefficient_at_300_K_cm³_per_s": 5.4e-07, "cross_section_cm²": {"150 K": 2.6e-14, "450 K": 7.8e-14}, "its_activation_energy_near_300_K_eV": 0.03}}, "agreement_between_methods": {"the_level_lies": {"in the gap's lower half": "HSE06, DD-r²SCAN and HISS"}, "the_lower_barrier_on_the_curves_is": {"the hole's": "HSE06, DD-r²SCAN and HISS"}, "the_electron's_capture_is": {"inverted": "HSE06, DD-r²SCAN and HISS"}, "the_hole's_capture_is": {"not inverted": "HSE06, DD-r²SCAN and HISS"}, "range_of_λ_among_the_hybrids_as_percent_of_its_mean": 26}, "atoms_in_HSE06": {"orbital_that_takes_the_carrier": "By Löwdin's projections at x = 0.5 and one k-point, which can make like atoms differ, it has 51% on O6 (mostly p), 6% on O9 (mostly p) and 6% on O10 (mostly p), and 9% on the half of the atoms that is furthest from the defect.", "bonds_and_near_distances_that_change_most_Å_from_0_to_-1": ["O8–Y1 3.019 → 3.298", "O7–Y1 3.019 → 3.298", "O6–Y1 2.300 → 2.131", "Ge2–O6 1.964 → 1.826", "O6–Ge1 1.936 → 1.819", "Ge2–O11 1.826 → 1.911"], "columns": "atom | place at x = 0, in Å from the defect's middle | move to x = 1, in Å | moments at x = 0 and 1, in μB | Bader charges likewise", "nearest_atoms": ["Y1 | 0.00 0.00 0.00 | -0.18 0.17 -0.04 | 0.01 0.00 | 2.26 2.27", "O1 | 0.78 -0.78 1.73 | -0.03 0.03 -0.09 | 0.00 0.00 | -1.36 -1.37", "O2 | 0.77 -0.77 -1.79 | -0.02 0.02 0.06 | 0.00 0.00 | -1.36 -1.36", "O3 | 1.27 1.69 -0.05 | 0.05 -0.02 0.01 | 0.01 0.00 | -1.34 -1.34", "O4 | -1.69 -1.27 -0.05 | 0.02 -0.05 0.01 | 0.01 0.00 | -1.34 -1.34", "O7 | 2.80 -1.12 -0.04 | 0.04 -0.03 0.00 | 0.00 0.00 | -1.33 -1.32", "O8 | 1.12 -2.80 -0.04 | 0.03 -0.04 0.00 | 0.00 0.00 | -1.33 -1.32", "Ge1 | -0.11 0.11 -3.06 | -0.06 0.06 0.08 | 0.01 0.00 | 2.65 2.65", "O9 | 1.15 1.55 -2.91 | 0.05 0.00 -0.01 | 0.04 0.00 | -1.31 -1.32", "O10 | -1.55 -1.15 -2.91 | 0.00 -0.05 -0.01 | 0.04 0.00 | -1.31 -1.32", "Ge2 | -2.47 2.47 -1.48 | 0.09 -0.09 -0.03 | 0.01 0.00 | 2.63 2.64", "O11 | -3.76 3.76 -1.47 | 0.03 -0.03 0.00 | 0.00 0.00 | -1.32 -1.32"]}, "curves_in_HSE06": {"columns": "x | Q in u½Å | the cell's energy in eV above its own minimum, of Y_Ge(0) | of Y_Ge(-1). Brackets mark a point that the curve leaves out, as one charge's electrons are changing their state there or before it, and a dash one that wasn't obtained.", "points": ["-1.67 | -5.21 | 2.610 | 6.709", "-1.24 | -3.89 | 1.409 | 4.799", "-0.83 | -2.61 | 0.613 | 3.256", "-0.45 | -1.42 | 0.174 | 2.083", "0.00 | 0.00 | 0.000 | 1.016", "0.25 | 0.78 | 0.045 | 0.584", "0.50 | 1.56 | 0.152 | 0.266", "0.75 | 2.34 | (0.233) | 0.068", "1.00 | 3.12 | (0.243) | 0.000", "1.36 | 4.25 | (0.401) | 0.153", "1.71 | 5.33 | (0.851) | 0.619", "2.04 | 6.38 | (1.633) | 1.421", "2.38 | 7.43 | (2.812) | 2.625"]}, "host_crystal": {"primitive_cell_Å": ["0.0000 0.0000 2.8701", "4.4116 0.0000 0.0000", "0.0000 4.4116 0.0000"], "supercell_matrix": [[3, 0, 2], [-3, 2, 0], [-3, 0, 2]], "nearest_image_Å": 12.3, "means_over_directions_in_r²SCAN": {"optical_permittivity": 4.02, "static_permittivity": 13.1, "mean_longitudinal_optical_phonon_meV": 91}, "masses_of_one_band_and_valley_in_HSE06": {"electron": {"density_of_states": 0.27, "harmonic_mean": 0.27}, "hole": {"density_of_states": 1.3, "harmonic_mean": 1.3}}}, "notes_on_the_results": {"notes_with_values_in_HSE06_unless_they_name_another_method": ["In DD-r²SCAN the carrier changes its orbital on the defect between the minima. The curves keep to one orbital, so barriers beyond that change are less sure.", "In r²SCAN a carrier spread over the cell on relaxing, so there are no values."]}, "run_times": ["HSE06 relaxation and search for lower electronic states in our DFT code, 3 runs (144 atoms): 21 to 28 s each on one H100.", "HSE06 in our DFT code: both charges' relaxations, the points of both curves, and the searches for lower electronic states (144 atoms): 157 s on one H100.", "HSE06 relaxation of the perfect supercell, and band edges in the primitive cell, in our DFT code (144 atoms): 15 s on one H100.", "HSE06 electron–phonon couplings with the band edges in our DFT code (144 atoms): 76 s on one H100.", "DD-r²SCAN in our DFT code: both charges' relaxations, the points of both curves, and the searches for lower electronic states (144 atoms): 202 s on one H100.", "DD-r²SCAN relaxation of the perfect supercell, and band edges in the primitive cell, in our DFT code (144 atoms): 16 s on one H100.", "HISS in our DFT code: both charges' relaxations, the points of both curves, and the searches for lower electronic states (144 atoms): 200 s on one H100.", "HISS relaxation of the perfect supercell, and band edges in the primitive cell, in our DFT code (144 atoms): 26 s on one H100.", "r²SCAN in our DFT code: both charges' relaxations, the points of both curves, and the searches for lower electronic states (144 atoms): 521 s on 32 vCPUs (Intel Xeon 6975P-C).", "r²SCAN relaxation of the perfect supercell, and band edges in the primitive cell, in our DFT code (144 atoms): 33 s on 32 vCPUs (Intel Xeon)."]}